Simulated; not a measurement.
{"formula": "CsV2AsO8", "space_group": "P-3", "property": "band gap", "method": {"name": "HSE06, without phonons or spin–orbit coupling, but for the values that name the coupling", "program": "dft"}, "notes": ["HSE06's band edges were sought on its k-mesh, at points where the ground state's bands lie at or near their edges, and where its own levels pointed to a narrower gap. So a place that symmetry doesn't fix is usually taken from those bands, and is only rough.", "Coordinates of k are in the reciprocal axes of the conventional cell."], "values": {"band_gap_eV": 4.23, "gap_type": "indirect", "valence_top_at": "near k = (0.08, 0.26, 0.26)", "conduction_bottom_at": "near k = (0.65, −0.32, 0.29)", "least_direct_gap_eV": 4.31, "least_direct_gap_at": "near k = (0.63, −0.25, 0.2)", "band_gap_with_spin_orbit_eV": 4.22}, "structure": {"cell": {"a": 5.145, "c": 8.441}, "sites": [["Cs", "1a", 0, 0, 0], ["V", "2d", "1/3", "2/3", 0.3146], ["As", "1b", 0, 0, 0.5], ["O", "2d", "1/3", "2/3", 0.1232], ["O", "6g", 0.0541, 0.3088, 0.3733]], "relaxed_in": "r²SCAN", "starting_structure": "a calculated one, made by putting other elements into a structure from the Materials Project or the Crystallography Open Database and relaxing it with the learned potential PET-OMat"}, "ground_state": {"method": "r²SCAN", "program": "dft", "energy_above_hull_meV_per_atom": 14, "band_gap_eV": 3.05, "magnetic_order": "none"}, "notes_on_the_results": {"notes": ["The gap with spin–orbit coupling is HSE06's, less the 0.01 eV that the coupling takes from the gap in r²SCAN on this structure."], "on_the_method": {"known_error": "In our tests on 35 oxides of early transition metals to which it gave over 4 eV, HSE06's gap was always wider than the measured one, mostly an edge of absorption, by 1.0 eV on average."}}, "run_times": {"this_property": ["HSE06 single point with band energies (12 atoms, 36 k-points, bands at 6 k-points): 19 s on 16 vCPUs (Intel Xeon).", "r²SCAN+SOC single point with band energies (12 atoms, 48 k-points, with a search for the band edges over many further k-points): 8 s on 16 vCPUs (AMD EPYC).", "Together these used 7.2 vCPU-minutes.", "Of these, the runs added for a study of the band edges with spin–orbit coupling (methods run: r²SCAN+SOC) used 2.1 vCPU-minutes.", "A calculation may also rest on runs that weren't added for it."]}}